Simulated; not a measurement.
{"formula": "SiC", "space_group": "P6_3mc", "property": "point defect", "of": {"defect": "interstitial Ni"}, "method": {"name": "DD-RSH-CAM supercell at one k-point, with the atoms relaxed from where r²SCAN left them after a search in PBEsol, and corrected for its size, with r²SCAN's changes of energy in a larger supercell of 184 atoms", "program": "VASP 6.6.1, with our DFT code for the band gap and the permittivities, and pydefect 0.10.1 for the correction", "known_error": "Only four levels of V to Ni in semiconductors were checked, which were 0.5 eV from measured ones on average and up to 1.2; those tests had no larger supercell and no relaxation in the hybrid. This method failed a later check on impurities of many sorts, though it would have passed without the cases in Ge. It missed 6 of 24 measured levels, and we allowed at most a fifth. With each missed one put at a band edge, it was off by 19% of the gap on average, and a guess of mid-gap by 28%. That leaves out 82 more, which it hadn't settled or hadn't been run for. Of the 17 in hosts other than Ge it missed 3, and was off by 14%, against that guess's 25%."}, "notes": ["Charges from +4 to 0 were calculated, in a supercell of 96 atoms whose images lie 10.1 Å apart. There, at one mean-value k-point, away from Γ, VASP relaxed 39 defect structures with PBEsol, and then, with r²SCAN, the best at each charge that the defect held. A relaxation stops, often at its first step in the second functional, once it is predicted to gain under 4 meV more in the first or 8 meV in the second, and that gain is counted. One that runs out of steps may have up to 50 meV left. The size correction (after Kumagai and Oba) uses a static permittivity of 9.8 to 10.4 by axis.", "Only its likeliest places were calculated, so a lower one may have been missed. Only the nearest neighbours are listed, so longer bonds may be left out.", "The remaining notes are on the crystal's structure and ground state.", "A crystal with this formula and space group has been made, but this one began from another, predicted structure, and needn't have the same arrangement of atoms.", "The gap in r²SCAN is typically 20 to 30% too narrow, by our tests."], "caution": "Some of these results are doubtful; see the notes after them.", "structure": {"cell": {"a": 3.078, "c": 10.076}, "sites": [["Si", "2a", 0, 0, 0], ["Si", "2b", "1/3", "2/3", 0.2501], ["C", "2a", 0, 0, 0.1874], ["C", "2b", "1/3", "2/3", 0.4381]], "relaxed_in": "r²SCAN", "starting_structure": "a calculated one from the Alexandria database"}, "values": {"host_band_gap_eV": 3.36, "stable_charges": [2, 1, 0], "further_charges_may_be_stable": true, "transition_levels": [{"charges": "+2/+1", "above_valence_band_eV": 1.38, "below_conduction_band_eV": 1.98}, {"charges": "+1/0", "above_valence_band_eV": 1.71, "below_conduction_band_eV": 1.65}], "capture_of_a_carrier": {"charge_before": 0, "captures": "hole", "zero_phonon_line_eV": 1.71, "relaxation_energy_eV": 0.44, "mean_phonon_energy_meV": 89, "huang_rhys_factor": 4.9, "classical_barrier_to_nonradiative_capture_eV": 0.92, "emission_peak_if_radiative_eV": 1.27, "emission_width_at_300_K_eV": 0.48}}, "ground_state": {"method": "r²SCAN", "program": "our DFT code", "energy_above_hull_meV_per_atom": 0, "magnetic_order": "none"}, "notes_on_the_results": {"notes": ["VASP then relaxed the perfect cell and four of the defect's structures in DD-RSH-CAM, on the same lattice. The perfect cell's atoms hardly moved. The valence-band top is the perfect cell's highest level, moved by r²SCAN's step from its k-point to the true top, and the gap of 3.4 eV is DD-RSH-CAM's by our DFT code. DD-RSH-CAM's share of exact exchange falls from 100% at short range to 15% at long range, which is the inverse of the crystal's electronic permittivity, and is half way between at 0.3 Å.", "With r²SCAN, VASP also relaxed the states that are stable or nearly so in a larger supercell, of 184 atoms whose images lie 13.0 Å apart, and corrected them likewise. That changed their energies by −0.06 eV at +2, +0.03 eV at +1 and −0.01 eV at 0. DD-RSH-CAM wasn't run in that cell, and its energies at those charges are given the same changes.", "As the Fermi level rises through the gap, the defect's charge goes from +2 to +1, then 0. (+2/+1) lies 1.38 eV above the valence-band top and 1.98 eV below the conduction-band bottom. (+1/0) lies 1.71 eV above the valence-band top and 1.65 eV below the conduction-band bottom. No negative state was found to be stable in the gap.", "Counting from the valence-band top, the study from r²SCAN's energies, in HSE06's gap of 3.1 eV, has (+2/+1) at 0.30 eV; (+1/0) at 0.70 eV. That puts (+2/+1) 2.84 eV and (+1/0) 2.44 eV below HSE06's conduction-band bottom.", "At a charge of +2, with two unpaired electrons and 84% of the atoms' spin on one Ni, it has 6 C at 2.08 to 2.27 Å and 3 Si at 2.17 Å. At a charge of +1, with one unpaired electron and 87% of the atoms' spin on one Ni, it has 4 C at 1.95 to 2.02 Å and 6 Si at 2.26 to 2.35 Å. At a charge of 0, it has 4 C at 1.98 Å and 6 Si at 2.25 Å.", "In DD-RSH-CAM some of the charge is in a band at a charge of +4, so that state is left out.", "The defect's own relaxation in DD-RSH-CAM gained 0.03 eV at +2, 0.03 eV at +1 and 0.01 eV at 0.", "At a charge of 0 the defect can capture a hole from the valence-band top, which frees 1.71 eV. The atoms then move, by 0.9 amu^½ Å in mass-weighted distance, and give 0.44 eV to phonons, so the emission peaks at 1.27 eV. Of that relaxation, 0.11 eV is the correction for the cell's size, mostly for the ions' polarisation beyond it. The motion and its forces are only those within the cell. By the forces that set off that motion, the phonons' mean energy is 89 meV, and so the Huang–Rhys factor is 4.9. That makes the band 0.47 eV wide at half its height in the cold, and 0.48 eV at 300 K. The two states' parabolas cross 0.92 eV up, which is the classical barrier to capture without light. Any error in DD-RSH-CAM's gap passes into these energies. Stiff modes rule the phonons' mean energy, so the Huang–Rhys factor is a lower bound. This isn't the light of a transition within Ni's own d or f shells, which wasn't calculated. This hybrid's light wasn't checked against measurement.", "Where Ni has a partly filled d or f shell, its levels are less sure, since its starting structures and spins come from semilocal functionals, and a hybrid too can misplace such a shell. No run was made at a negative charge, since the search stops where PBEsol shows no level of the defect's own for more electrons, so such a state isn't ruled out.", "The functionals r²SCAN, HSE06 and DD-RSH-CAM agree that this defect can turn positive (a donor level), and that it is stable at a charge of +2, +1 and 0. A level counts here however deep it is, and needn't dope the crystal. Further charges may be stable in each. Of the levels that can be compared, (+2/+1) differs most: r²SCAN, HSE06 and DD-RSH-CAM put it 10%, 13% and 41% of the way up their gaps, and differ by 31% of the gap. These results aren't independent: each hybrid starts from r²SCAN's structures and spins and tries no other charge, and r²SCAN takes HSE06's band edges.", "Across a series of dopants between the atoms in this crystal, r²SCAN, HSE06 and DD-RSH-CAM mostly agree on the trend of the levels that all three give as values. Among 19 dopants, 210 pairs of those levels have the same charges and lie at least 5% of the gap apart in some functional, and all three put 181 of these pairs in the same order. That leaves out any level that one of them doesn't settle, on which they may agree less. On whether a dopant can turn positive, negative, both or neither anywhere in the gap, they agree for 19 of the 19 whose stable charges all three give."]}, "run_times": {"this_property": ["Our DFT code, r²SCAN DFPT permittivity and Born charges with their ground state (8 atoms, 192 k-points, further k-points of its own for the field's response): 10 s on 4 vCPUs (AMD EPYC).", "Our DFT code, RPA@r²SCAN dielectric matrix at one q-point with its ground state (8 atoms, 9 k-points, 742 empty bands, 150 eV screening cutoff): 9 s on 4 vCPUs (AMD EPYC).", "Our DFT code, DD-RSH-CAM single point (8 atoms, 192 k-points): 10 s on 16 vCPUs (AMD EPYC).", "Our DFT code, DD-RSH-CAM's screened stand-in single point with band energies (8 atoms, 192 k-points, bands at 2 k-points): 21 s on 16 vCPUs (AMD EPYC).", "Our DFT code, r²SCAN single point (8 atoms, 192 k-points): 10 s on 4 vCPUs (Intel Xeon).", "Our DFT code, HSE06 single point with band energies (8 atoms, 192 k-points, bands at 2 k-points): 10 s on 16 vCPUs (Intel Xeon).", "Our DFT code, r²SCAN single point with band energies (8 atoms, 300 k-points, bands at 4 k-points): 7 s on 4 vCPUs (Intel Xeon).", "Our DFT code, r²SCAN DFPT Γ-point phonons, permittivity and Born charges with their ground state (8 atoms, 192 k-points, further k-points of its own for the field's response): 13 s on 16 vCPUs (Intel Xeon).", "pydefect, finite-size charge corrections, 44 runs: 2 to 3 s each on 4 vCPUs, summing to 90 s.", "Its runs, timed or not, include those on the perfect crystal, and the semilocal search for the defect's structures."]}}